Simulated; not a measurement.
{"subject": "Diffusion of one V adatom on monolayer 1T-SnS₂", "series": ["Adatoms on monolayer 1T-SnS₂, in which the adatom changes", "V adatoms on free-standing monolayers, in which the monolayer changes"], "substrate": "The cell has Sn₁₆S₃₂ and one adatom, in 14.62 × 14.62 Å at 60°, and is 18.4 Å high. The sheet is free-standing, with no atom held, and its unstrained r²SCAN+rVV10 lattice constant is 3.655 Å. The clean slab was relaxed in each semilocal method, also from one random shake, which found nothing lower by over 0.02 eV.", "method": {"r²SCAN+rVV10": "Plane-wave PAW in the DFT code, with a cutoff of 450 eV (the middle of a smooth one), 2 × 2 k-points centred on Γ, Gaussian smearing of 0.01 eV extrapolated to zero, and a dipole correction. Spin is collinear, with a free moment. Each site and saddle is converged to 0.03 eV/Å on DFT's own forces, and each saddle's DFT curvature along its path is negative or nearly zero, unless a doubt says otherwise. Forces had an SCF tolerance of 1e-6 eV an atom, which is looser than the default. Each energy had the default, and the program's search for lower electronic states.", "rev-vdW-DF2": "Converged in the same way at its own lattice constant (+0.8%), with a cutoff of 420 eV. Its points began at r²SCAN+rVV10's, and it had no search of its own for other sites or paths.", "PBEsol": "Converged in the same way at its own lattice constant (-0.3%), with a cutoff of 420 eV. Its points began at r²SCAN+rVV10's, and it had no search of its own for other sites or paths.", "HSE06+D3(BJ)": "Single points on r²SCAN+rVV10's structures, at 420 eV, with the search for lower electronic states. D3 has its published weights, under which its coefficients can jump along a path, so the barriers are HSE06's without it. Only each route's highest saddle was repeated.", "search": "The learned potential PET-OMat-S v1.0.0, corrected to this case's 31 r²SCAN+rVV10 points, proposed the structures. From 8 unlike places it found 2 sites and traced 2 paths between sites. Exchange with the surface's atoms isn't covered. Every energy here is DFT's, but which sites a saddle joins, and the stability of each point in other directions, rest on that corrected potential.", "left_out": "The energies have no zero-point or thermal part, and no spin–orbit coupling. The cell is neutral, and the surface has no defects but those named."}, "known_errors": ["Against 87 measured barriers on flat faces, mostly of metals, r²SCAN+rVV10's median error is 26% (0.08 eV), more often too high than too low, which misses our mark of 20%. Between cases that share an adatom or a substrate and differ by over 0.1 eV, it has the right order in 169 of 186 pairs, with a mean error of 47% of the mean difference. The measurements have errors too, and those of different laboratories sometimes differ severalfold. Only 9 of them aren't on metals (Ge(001), Si(001), TiO2(110), graphene), and there the median error is 31% (0.09 eV), or 26% in PBEsol.", "Against 26 measured adsorption energies of metal atoms, nearly all on metals, r²SCAN+rVV10's median error is 26% (0.53 eV; always guessing the measured median gives 15%), and it binds too strongly in 21. That misses our mark of 10%.", "A harder search from other starts, begun on another potential, was made for 10 random cases of this sort. It changed 1 of 8 barriers by over 0.03 eV (+0.03 eV), and 1 more had a value in only one of the searches. Rearranged structures are only met by chance, and it met one over 0.1 eV below the usual search's lowest in none of those cases. In one its lowest site was 0.4 eV (15%) higher.", "In 5 random cases on sheets, a wider cell changed barriers by a mean of 0.01 eV (2% of their mean size) and at most 0.02 eV, and adsorption energies by a mean of 0.03 eV (1% of their mean size) and at most 0.08 eV. In 1 case the larger cell gave no barrier."], "meanings": "An adsorption energy is from the clean slab and the free atom, and is negative where the atom binds. A barrier for hopping is the highest saddle on the lowest route that was found from the adatom's lowest site to a copy of it, less that site's energy. A structure counts as rearranged, and not as a site, if an atom of the slab has left its place, or if the adatom lies over 2 Å below where it would touch the slab from above (by covalent radii).", "doubts": ["Some of these results are doubtful; see the notes after them."], "energies_eV": {"barrier for hopping, in the easiest direction": {"r²SCAN+rVV10": 1.385, "rev-vdW-DF2": 1.47, "PBEsol": 1.531, "HSE06": 1.135}, "adsorption energy": {"r²SCAN+rVV10": -4.544, "rev-vdW-DF2": -5.192, "PBEsol": -5.341, "HSE06+D3(BJ)": -4.157}}, "agreement_between_methods": ["The barrier for hopping spans 0.396 eV among these 4 methods, or 29% of their mean size.", "The adsorption energy spans 1.184 eV among these 4 methods, or 25% of their mean size.", "They agree on the sign of each energy that more than one of them gives."], "rates_per_second": {"about": "At 25, 100, 250 and 400 °C, for crossing one copy of that saddle from the site that its barrier counts from, by transition-state theory with no tunnelling or recrossing. The prefactors haven't been checked against measurements, and an error of 0.1 eV in a barrier changes a rate 49-fold at 25 °C and 5.6-fold at 400 °C.", "hopping, in the easiest direction": {"prefactor": "6.2e12, 7.8e12, 1.1e13, 1.4e13 (assumed to be kT/h, so these rates may be tenfold off or more)", "r²SCAN+rVV10": "2.4e-11, 1.5e-6, 5.0e-1, 6.0e2", "rev-vdW-DF2": "8.8e-13, 1.1e-7, 7.5e-2, 1.4e2", "PBEsol": "8.2e-14, 1.6e-8, 1.9e-2, 4.8e1", "HSE06": "4.1e-7, 3.6e-3, 1.3e2, 4.5e4", "fastest_over_slowest": "4.9e6, 2.2e5, 6.5e3, 9.2e2"}}, "routes_in_r²SCAN+rVV10": {"barrier for hopping, in the easiest direction": "Routes of this height span the whole plane. On the corrected potential one of them has 2 moves, of 2.3 and 2.3 Å, and advances by (1.8, 3.2) Å."}, "sites_and_saddles_in_r²SCAN+rVV10": {"lowest site": {"place": "the site above Sn", "nearest_neighbours_A": "3 S at 2.30, 1 Sn at 2.57", "height_over_the_clean_slab's_outermost_atom_A": 0.44, "most_displaced_atom_of_the_slab": "Sn, by 0.66 Å", "adatom's_Bader_charge_e": 1.3, "adatom's_Hirshfeld_moment_muB": 1.89, "cell's_moment_muB": 2.0, "atoms_around_the_adatom_A": "V 0.00 0.00 0.00; S 0.00 -2.28 -0.29; S 1.97 1.14 -0.29; S -1.97 1.14 -0.29; Sn 0.00 0.00 -2.57; Sn -3.69 0.00 -1.90; Sn -1.85 -3.20 -1.90; Sn 3.69 0.00 -1.90; Sn 1.85 -3.20 -1.90; Sn 1.84 3.20 -1.90; Sn -1.84 3.20 -1.90; S -1.96 -1.13 -3.52; S 1.96 -1.13 -3.52; S 0.00 2.27 -3.52"}, "saddle of the hop": {"energy_over_the_lowest_site_eV": 1.385, "place": "0.2 Å from the site above a chalcogen of the lower plane", "nearest_neighbours_A": "2 S at 2.33, 1 S at 2.39", "height_over_the_clean_slab's_outermost_atom_A": 1.14, "most_displaced_atom_of_the_slab": "S, by 0.31 Å", "adatom's_Bader_charge_e": 1.25, "adatom's_Hirshfeld_moment_muB": 2.73, "cell's_moment_muB": 3.5, "adatom's_rough_share_of_the_motion_along_the_path": 0.4, "atoms_around_the_adatom_A": "V 0.00 0.00 0.00; S -2.02 -0.68 -0.94; S 2.02 -0.68 -0.94; S 0.00 2.18 -0.98; Sn 0.00 -1.94 -2.69; Sn -1.86 1.29 -2.60; Sn 1.86 1.29 -2.60; S 0.00 0.35 -4.06"}, "other site 1": {"energy_over_the_lowest_site_eV": 1.231, "place": "the site above a chalcogen of the lower plane", "nearest_neighbours_A": "2 S at 2.35, 1 S at 2.36", "height_over_the_clean_slab's_outermost_atom_A": 1.28, "most_displaced_atom_of_the_slab": "Sn, by 0.15 Å", "adatom's_Bader_charge_e": 1.23, "adatom's_Hirshfeld_moment_muB": 2.86, "cell's_moment_muB": 3.5, "atoms_around_the_adatom_A": "V 0.00 0.00 0.00; S -1.75 -1.01 -1.21; S 1.75 -1.01 -1.20; S 0.00 2.02 -1.21; Sn 1.86 1.07 -2.82; Sn -1.86 1.07 -2.82; Sn 0.00 -2.15 -2.82"}}, "clean_surface": {"band_edges_on_a_Γ_centred_3x3_mesh_from_the_vacuum_eV": {"r²SCAN+rVV10": [-7.12, -5.16], "HSE06+D3(BJ)": [-7.41, -4.94]}, "the_same_at_the_k_points_of_the_adatom's_runs,_which_can_miss_the_edges": {"r²SCAN+rVV10": [-7.12, -5.16], "HSE06+D3(BJ)": [-7.41, -4.94]}}, "free_atom": {"moment_muB": {"r²SCAN+rVV10": 5.0, "rev-vdW-DF2": 5.0, "PBEsol": 5.0, "HSE06+D3(BJ)": 5.0}, "has_fractional_occupations_in": ["rev-vdW-DF2", "PBEsol"], "note": "Each is that method's lowest state, while the real atom has 3 unpaired electrons (by ASE's table)."}, "notes_on_the_results": {"doubts": ["In r²SCAN+rVV10 the lowest site, saddle of the hop and other site 1 have partly filled or nearly touching levels, so the energy and moment there may depend on the cell and the k-mesh, and no polaron was sought.", "For the lowest site, the program warned in HSE06+D3(BJ) of excitonic instability.", "In HSE06+D3(BJ) the lowest site has partly filled or nearly touching levels, so the energy and moment there may depend on the cell and the k-mesh, and no polaron was sought.", "In r²SCAN+rVV10 the spin differs between a site and its saddle. The barrier assumes that it changes freely, and a crossing of the two states elsewhere on the path could lie higher."]}, "run_times": ["r²SCAN+rVV10 scan of a sheet's lattice constant in the DFT code (3 atoms): 14 s on 8 vCPUs (AMD EPYC).", "r²SCAN+rVV10 relaxation of a clean slab (48 atoms): 58 s on 16 vCPUs (AMD EPYC).", "search for sites and paths on the learned potential PET-OMat-S v1.0.0 (49 atoms): 132 s on 8 vCPUs (AMD EPYC).", "r²SCAN+rVV10 single points that steer the search in the DFT code, 6 runs (49 atoms): 11 to 18 s each on one H100.", "search for sites and paths on the learned potential PET-OMat-S v1.0.0, corrected to the DFT points so far, 5 runs (49 atoms): 89 to 236 s each on 8 vCPUs (AMD EPYC, Intel Xeon).", "r²SCAN+rVV10 points that settle a minimum, and its search for lower states, in the DFT code, 2 runs (49 atoms): 28 to 36 s each on one H100.", "r²SCAN+rVV10 points that settle a saddle, and its search for lower states, in the DFT code, 3 runs (49 atoms): 39 to 57 s each on one H100.", "r²SCAN+rVV10 single point of a clean slab, with the search for lower states, in the DFT code (48 atoms): 44 s on 16 vCPUs (AMD EPYC).", "r²SCAN+rVV10 states of a free atom in the DFT code (1 atoms): 68 s on 8 vCPUs (AMD EPYC).", "r²SCAN+rVV10 single point of a clean slab, for its band edges, in the DFT code (48 atoms): 8 s on one H200.", "rev-vdW-DF2 scan of a sheet's lattice constant in the DFT code (3 atoms): 21 s on 8 vCPUs (AMD EPYC).", "rev-vdW-DF2 relaxation of a clean slab, 2 runs (48 atoms): 14 to 67 s each on 16 vCPUs (AMD EPYC).", "rev-vdW-DF2 single point of a clean slab, with the search for lower states, in the DFT code (48 atoms): 38 s on 16 vCPUs (AMD EPYC).", "rev-vdW-DF2 states of a free atom in the DFT code (1 atoms): 48 s on 8 vCPUs (AMD EPYC).", "rev-vdW-DF2 points that settle a minimum, and its search for lower states, in the DFT code (49 atoms): 26 s on one H100.", "rev-vdW-DF2 points that settle a saddle, and its search for lower states, in the DFT code (49 atoms): 36 s on one H100.", "PBEsol scan of a sheet's lattice constant in the DFT code (3 atoms): 15 s on 8 vCPUs (AMD EPYC).", "PBEsol relaxation of a clean slab, 2 runs (48 atoms): 8 to 37 s each on 16 vCPUs (AMD EPYC).", "PBEsol single point of a clean slab, with the search for lower states, in the DFT code (48 atoms): 32 s on 16 vCPUs (AMD EPYC).", "PBEsol states of a free atom in the DFT code (1 atoms): 22 s on 8 vCPUs (AMD EPYC).", "PBEsol points that settle a minimum, and its search for lower states, in the DFT code (49 atoms): 28 s on one H100.", "PBEsol points that settle a saddle, and its search for lower states, in the DFT code (49 atoms): 39 s on one H100.", "HSE06+D3(BJ) single point of a clean slab, with the search for lower states, in the DFT code (48 atoms): 22 s on one H200.", "HSE06+D3(BJ) states of a free atom in the DFT code (1 atoms): 238 s on 8 vCPUs (Intel Xeon).", "HSE06+D3(BJ) single point of a clean slab, for its band edges, in the DFT code (48 atoms): 8 s on one H200.", "HSE06+D3(BJ) single points, with the search for lower states, in the DFT code (49 atoms): 65 s on one H100."]}